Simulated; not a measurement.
{"title": "Ga(CH₃)₃(g) + H* → Ga(CH₃)₂* + CH₄(g), at a surface In atom on H-covered InN(0001)", "sort": "exchange with a surface group", "process": "epitaxy on InN from the vapour, or its doping, pretreatment or contamination", "equation": "Ga(CH₃)₃(g) + H* → Ga(CH₃)₂* + CH₄(g)", "surface": "H-covered InN(0001): the face that ends in In. Three top atoms in four bear H. The site is a surface In atom. In the equation, * marks a group on the surface.", "molecules": ["trimethylgallium"], "series": [{"series": "exchange with a surface group, as the crystal changes (reaction: Ga(CH₃)₃(g) + H* → Ga(CH₃)₂* + CH₄(g); face: (0001); cover of the other sites: H)", "what_changes": "the crystal", "here": "InN, at a surface In atom, with one top atom in four uncovered"}, {"series": "exchange with a surface group, as the reaction changes (crystal: InN; face: (0001); cover of the other sites: H; at a surface In atom, with one top atom in four uncovered)", "what_changes": "the reaction", "here": "Ga(CH₃)₃(g) + H* → Ga(CH₃)₂* + CH₄(g)"}, {"series": "exchange with a surface group, as the face changes (reaction: Ga(CH₃)₃(g) + H* → Ga(CH₃)₂* + CH₄(g); crystal: InN; cover of the other sites: H)", "what_changes": "the face", "here": "(0001), at a surface In atom, with one top atom in four uncovered"}], "method": {"slab": "The slab has 8 atomic layers, and was built at the bulk's r²SCAN+rVV10 lattice constants. Its lowest two layers are held, as is the underside's ending of H on three dangling bonds in four and BF₃ on the fourth. The top's reconstruction and cover were chosen, and weren't tested against others. For this record DFT relaxed all but the 45 held atoms of the slab's 126 (In₄₈B₃N₄₈H₁₈F₉), in a periodic cell of 12.25 by 12.25 Å at 120° (1.30 nm²) that is 30 Å high.", "dft": "Plane-wave PAW DFT in our DFT code, with a cutoff of 570 eV (around which the plane waves fade out), a 2×2 mesh of k-points shifted from Γ by 0.5 and 0.5 of a step, Gaussian smearing of 0.02 eV and a dipole correction. Each gas is one molecule in a box, at the same cutoff. Structures were converged on r²SCAN+rVV10's own forces, to 0.03 eV/Å unless a doubt says otherwise, by our optimiser, in which a learned potential only chooses the next point. Each energy is then a single point with a search for lower electronic states, magnetic ones included. The values in HSE06-D3(BJ), rev-vdW-DF2 and RPBE are such single points on r²SCAN+rVV10's structures, and not those methods' own minima or saddles. RPBE has no dispersion term, so can put a state that dispersion binds, as it does a large adsorbed molecule, far too high. The values on a finer k-mesh are single points on the same structures. VASP 6.6.1 repeated r²SCAN+rVV10's single points, with its own PAW datasets and a cutoff of 600 eV.", "search": "Paths were searched with the potential PET-MAD (PET-MAD-S 1.6, learned from r²SCAN without spin), with D3(BJ) added. From 1 choice of reacting atoms it relaxed 112 poses with the bonds half made, tried to climb from 16 of them to saddles, and drove the bonds from 10 other starts, and found 10 paths, repeats included. 2 of the lowest paths were then tried in DFT. The record gives one that runs downhill from the gas if there is one, and otherwise the lowest, preferring those without side reactions. Each saddle has a negative curvature in DFT, and was followed down on both sides. A lower path, or another reaction altogether, may exist. Any barrier between the gas and the path's start wasn't searched for in DFT.", "zero_point_terms": "They are harmonic, from the vibrations of 18 atoms at and around the reacting bonds, with all the others held. Each is for r²SCAN+rVV10's own states, and needn't suit a method whose value is between others.", "warnings": "The optimiser's points go through the program's interface for dynamics, which can warn of a trajectory's energy whenever the search jumps to an unrelated structure. A real change of electronic state at a given structure shows against its single point, and is then listed as a doubt."}, "known_errors": ["This sort of step hasn't been checked against measurements. Where 17 of our saddles' energies from the gas were set against experiments, mostly for small molecules on silicon and metals, r²SCAN+rVV10 was off by 0.38 eV on average (70% of their mean size), and too low in 16. On the same structures the error was 0.30 eV (55%) in rev-vdW-DF2, 0.28 eV (51%) in RPBE.", "In 94 random steps of this kind, a second search with two to four times the tries found a path more than 0.1 eV lower, or one with no barrier, in 6, where barriers averaged 1.0 eV. Six slower ones hadn't ended, and neither search can find a mechanism that wasn't among its routes.", "On our structures, mostly of non-metals, VASP's single points repeated 133 of r²SCAN+rVV10's barriers to 0.008 eV on average (1% of their mean size), and 159 reaction energies to 0.012 eV (1%). A finer k-mesh moved such values by under 0.01 eV on average (under 1%), and by 0.17 eV at most.", "Energies are electronic ones, extrapolated to no smearing, with no zero-point, thermal or entropy terms and no spin–orbit coupling. They hold for this slab and coverage, and the slab's size wasn't varied for this case."], "doubts": ["Some of these results are doubtful; see the notes after them."], "reacting_bonds": {"site_and_mechanism": "the molecule's C atom bonds to the surface group's H atom, and the rest of the molecule stays on the surface", "bonds_to_form": ["C128–H125"], "bonds_to_break": ["Ga127–C128", "In6–H125"], "pairs_that_the_search_drew_together": ["Ga127–In6"]}, "outcome": "One saddle was found on the path.", "values": [{"quantity": "barrier", "definition": "The energy of the saddle less that of the path's start.", "eV": {"r²SCAN+rVV10": 1.2, "HSE06-D3(BJ)": 1.27, "rev-vdW-DF2": 1.11, "RPBE": 1.22, "r²SCAN+rVV10 on a finer k-mesh": 1.2, "r²SCAN+rVV10 in VASP": 1.2}, "agreement": "The slab's 3 methods with dispersion span 0.16 eV, or 13% of r²SCAN+rVV10's value.", "zero_point_term_to_add_eV": {"r²SCAN+rVV10": 0.01}}, {"quantity": "saddle's energy from the gas", "definition": "The energy of the saddle less that of the reactants apart. It's negative where the saddle lies below the gas's level.", "eV": {"r²SCAN+rVV10": 0.13, "HSE06-D3(BJ)": 0.11, "rev-vdW-DF2": 0.27, "RPBE": 1.22, "r²SCAN+rVV10 on a finer k-mesh": 0.13, "r²SCAN+rVV10 in VASP": 0.12}, "agreement": "The slab's 3 methods with dispersion agree on the sign, and span 0.16 eV, or 123% of r²SCAN+rVV10's value. RPBE, without dispersion, has the same sign as r²SCAN+rVV10.", "zero_point_term_to_add_eV": {"r²SCAN+rVV10": 0.06}}, {"quantity": "reverse barrier", "definition": "The energy of the saddle less that of the path's end.", "eV": {"r²SCAN+rVV10": 1.87, "HSE06-D3(BJ)": 1.94, "rev-vdW-DF2": 1.84, "RPBE": 2.04, "r²SCAN+rVV10 on a finer k-mesh": 1.87, "r²SCAN+rVV10 in VASP": 1.87}, "agreement": "The slab's 3 methods with dispersion span 0.10 eV, or 5% of r²SCAN+rVV10's value.", "zero_point_term_to_add_eV": {"r²SCAN+rVV10": -0.1}}, {"quantity": "adsorption energy", "definition": "The energy of the path's start less that of the reactants apart. It's negative where the gas binds, before it reacts. Only places near the reacting sites were searched.", "eV": {"r²SCAN+rVV10": -1.06, "HSE06-D3(BJ)": -1.16, "rev-vdW-DF2": -0.85, "RPBE": 0.0, "r²SCAN+rVV10 on a finer k-mesh": -1.06, "r²SCAN+rVV10 in VASP": -1.07}, "agreement": "The slab's 3 methods with dispersion agree on the sign, and span 0.31 eV, or 29% of r²SCAN+rVV10's value.", "zero_point_term_to_add_eV": {"r²SCAN+rVV10": 0.05}}, {"quantity": "reaction energy", "definition": "The energy of the products apart less that of the reactants apart. It's negative where the step releases energy. The surface after was relaxed from this path's end, and may not be in its lowest form.", "eV": {"r²SCAN+rVV10": -1.62, "HSE06-D3(BJ)": -1.69, "rev-vdW-DF2": -1.48, "RPBE": -0.92, "r²SCAN+rVV10 on a finer k-mesh": -1.62, "r²SCAN+rVV10 in VASP": -1.63}, "agreement": "The slab's 3 methods with dispersion agree on the sign, and span 0.21 eV, or 13% of r²SCAN+rVV10's value. RPBE, without dispersion, has the same sign as r²SCAN+rVV10.", "zero_point_term_to_add_eV": {"r²SCAN+rVV10": 0.12}}, {"quantity": "reaction energy before anything leaves", "definition": "The energy of the path's end less that of the reactants apart.", "eV": {"r²SCAN+rVV10": -1.74, "HSE06-D3(BJ)": -1.84, "rev-vdW-DF2": -1.58, "RPBE": -0.82, "r²SCAN+rVV10 on a finer k-mesh": -1.74, "r²SCAN+rVV10 in VASP": -1.75}, "agreement": "The slab's 3 methods with dispersion agree on the sign, and span 0.26 eV, or 15% of r²SCAN+rVV10's value. RPBE, without dispersion, has the same sign as r²SCAN+rVV10.", "zero_point_term_to_add_eV": {"r²SCAN+rVV10": 0.16}}, {"quantity": "desorption energy of what leaves", "definition": "The energy of the products apart less that of the path's end. It includes the surface's relaxation afterwards, and no barrier to it was searched for.", "eV": {"r²SCAN+rVV10": 0.12, "HSE06-D3(BJ)": 0.15, "rev-vdW-DF2": 0.1, "RPBE": -0.09, "r²SCAN+rVV10 on a finer k-mesh": 0.12, "r²SCAN+rVV10 in VASP": 0.12}, "agreement": "The slab's 3 methods with dispersion agree on the sign, and span 0.05 eV, or 42% of r²SCAN+rVV10's value. RPBE, without dispersion, has the opposite sign to r²SCAN+rVV10.", "zero_point_term_to_add_eV": {"r²SCAN+rVV10": -0.04}}], "rate_constants": {"about": "log₁₀ of rates in s⁻¹ over one saddle at one site, by harmonic transition-state theory. Each takes its method's energies, and r²SCAN+rVV10's quantum vibrations of the atoms that the zero-point terms cover, with those under 50 cm⁻¹ raised to that. The spread is that of the methods with dispersion. It isn't the whole error, since tunnelling, other paths, anharmonic motion and the other atoms' entropy are left out. None is given where a barrier is too low for the theory, or from a molecule that the method binds by under 3kT. They haven't been checked against measurements, and aren't rates of growth or etching.", "tables": [{"of": "From the gas over the saddle. It's for a free site and an ideal gas at 1 Torr, and holds while adsorbed molecules mostly desorb again. None is given where they would mostly fill the site.", "rates": [{"celsius": 400, "log10_per_second": {"r²SCAN+rVV10": -2.1, "HSE06-D3(BJ)": -1.9, "rev-vdW-DF2": -3.1, "RPBE": -10.2}, "spread_in_decades": 1.2}, {"celsius": 550, "log10_per_second": {"r²SCAN+rVV10": -1.7, "HSE06-D3(BJ)": -1.6, "rev-vdW-DF2": -2.5, "RPBE": -8.4}, "spread_in_decades": 0.9}, {"celsius": 700, "log10_per_second": {"r²SCAN+rVV10": -1.5, "HSE06-D3(BJ)": -1.3, "rev-vdW-DF2": -2.2, "RPBE": -7.1}, "spread_in_decades": 0.9}]}, {"of": "From the path's start over the saddle. The molecule can desorb instead, so this doesn't rank gases by how readily they react.", "rates": [{"celsius": 400, "log10_per_second": {"r²SCAN+rVV10": 2.9, "HSE06-D3(BJ)": 2.3, "rev-vdW-DF2": 3.5, "RPBE": null}, "spread_in_decades": 1.2}, {"celsius": 550, "log10_per_second": {"r²SCAN+rVV10": 4.5, "HSE06-D3(BJ)": 4.1, "rev-vdW-DF2": 5.0, "RPBE": null}, "spread_in_decades": 0.9}, {"celsius": 700, "log10_per_second": {"r²SCAN+rVV10": 5.7, "HSE06-D3(BJ)": 5.3, "rev-vdW-DF2": 6.1, "RPBE": null}, "spread_in_decades": 0.8}]}]}, "states": {"about": "All of these are r²SCAN+rVV10's, unless a key names another method. An atom's number is its place in the cell, and a bonded neighbour is any atom within about 1.3 times the sum of the covalent radii, which at a saddle can be a mere contact. Energies count from the surface before the step, with any arriving gas far away. An imaginary wavenumber is from DFT's curvature along a direction that the optimiser's model gave, so its size is a lower limit. Stiff vibrations are the harmonic ones above 1300 cm⁻¹, of the atoms around the reacting bonds alone. A slab's gap and edges are those of the whole thin slab at its k-points, surface states and underside included, so they aren't the material's own. Those points omit Γ, so they can overstate even the slab's gap, and serve only to compare states. Where a molecule has no bound empty level, its LUMO is a state of its box. The dipole is the whole cell's, and is positive where its positive end is on top.", "in_order": [{"state": "the surface before the step", "is": "a minimum", "lengths_Å": {"In6–H125": 1.73}, "stiff_vibrations_per_cm": [1778], "bonded_neighbours_Å": {"In6": "H125 1.73, N17 2.18, N16 2.20, N20 2.20", "H125": "In6 1.73"}, "bader_charges_e": {"In6": 1.39, "H125": -0.34}, "gap_eV": {"r²SCAN+rVV10": 1.37, "HSE06-D3(BJ)": 1.99}, "band_edges_from_the_vacuum_eV": {"r²SCAN+rVV10": {"highest_filled": -6.63, "lowest_empty": -5.27}, "HSE06-D3(BJ)": {"highest_filled": -7.07, "lowest_empty": -5.08}}, "dipole_e_Å": 0.76}, {"state": "the arriving gas", "is": "a molecule of GaC₃H₉", "lengths_Å": {"Ga127–C128": 1.96}, "bonded_neighbours_Å": {"Ga127": "C136 1.96, C128 1.96, C132 1.96", "C128": "H131 1.09, H130 1.09, H129 1.09, Ga127 1.96"}, "bader_charges_e": {"Ga127": 1.31, "C128": -0.41}, "homo_lumo_gap_eV": {"r²SCAN+rVV10": 5.44, "HSE06-D3(BJ)": 6.18}}, {"state": "the path's start", "is": "a minimum", "energy_eV": -1.06, "lengths_Å": {"C128–H125": 3.0, "Ga127–C128": 1.96, "In6–H125": 1.82, "Ga127–In6": 3.59}, "bonded_neighbours_Å": {"In6": "H125 1.82, N17 2.16, N20 2.17, N16 2.17", "H125": "In6 1.82, Ga127 1.91", "Ga127": "H125 1.91, C128 1.96, C132 1.96, C136 2.08", "C128": "H129 1.09, H131 1.09, H130 1.09, Ga127 1.96"}, "bader_charges_e": {"In6": 1.46, "H125": -0.43, "Ga127": 1.3, "C128": -0.41, "sum over the atoms from the gas": 0.03}, "gap_eV": {"r²SCAN+rVV10": 1.38, "HSE06-D3(BJ)": 2.0}, "dipole_e_Å": 0.95, "other_bonds_since_the_reactants": "In10–C136 and H125–Ga127 formed"}, {"state": "the saddle", "is": "a saddle", "energy_eV": 0.13, "lengths_Å": {"C128–H125": 1.66, "Ga127–C128": 2.15, "In6–H125": 2.18, "Ga127–In6": 2.89}, "angles_deg": {"Ga127–C128–H125": 50, "In6–H125–C128": 175}, "imaginary_wavenumber_per_cm": 1086, "bonded_neighbours_Å": {"In6": "H125 2.18, N17 2.20, N16 2.21, N20 2.22", "H125": "Ga127 1.67, In6 2.18", "Ga127": "H125 1.67, C132 1.95, C136 1.98, C128 2.15", "C128": "H129 1.09, H131 1.09, H130 1.10, Ga127 2.15"}, "bader_charges_e": {"In6": 1.15, "H125": -0.15, "Ga127": 1.17, "C128": -0.33}, "gap_eV": {"r²SCAN+rVV10": 0.89, "HSE06-D3(BJ)": 1.3}, "dipole_e_Å": 1.21}, {"state": "the path's end", "is": "a minimum", "energy_eV": -1.74, "lengths_Å": {"C128–H125": 1.09, "Ga127–C128": 3.76, "In6–H125": 3.96, "Ga127–In6": 2.67}, "bonded_neighbours_Å": {"In6": "N16 2.22, N17 2.23, N20 2.25, Ga127 2.67", "H125": "C128 1.09", "Ga127": "H120 1.89, C132 1.96, C136 2.02, In6 2.67", "C128": "H129 1.09, H131 1.09, H130 1.09, H125 1.09"}, "bader_charges_e": {"In6": 0.99, "H125": -0.01, "Ga127": 0.94, "C128": 0.01}, "gap_eV": {"r²SCAN+rVV10": 0.8, "HSE06-D3(BJ)": 1.21}, "dipole_e_Å": 1.08, "other_bonds_since_the_reactants": "H120–Ga127 formed"}, {"state": "the surface after the step", "is": "a minimum", "lengths_Å": {"Ga127–In6": 2.67}, "bonded_neighbours_Å": {"In6": "N16 2.22, N17 2.24, N20 2.25, Ga127 2.67", "Ga127": "H120 1.88, C132 1.96, C136 2.02, In6 2.67"}, "bader_charges_e": {"In6": 0.99, "Ga127": 0.94}, "gap_eV": {"r²SCAN+rVV10": 0.79, "HSE06-D3(BJ)": 1.21}, "band_edges_from_the_vacuum_eV": {"r²SCAN+rVV10": {"highest_filled": -5.63, "lowest_empty": -4.84}, "HSE06-D3(BJ)": {"highest_filled": -5.92, "lowest_empty": -4.71}}, "dipole_e_Å": 1.07, "other_bonds_since_the_reactants": "H120–Ga127 formed"}, {"state": "the leaving gas", "is": "a molecule of CH₄", "lengths_Å": {"C128–H125": 1.09}, "bonded_neighbours_Å": {"H125": "C128 1.09", "C128": "H129 1.09, H130 1.09, H131 1.09, H125 1.09"}, "bader_charges_e": {"H125": 0.0, "C128": 0.02}, "homo_lumo_gap_eV": {"r²SCAN+rVV10": 9.74, "HSE06-D3(BJ)": 10.18}}]}, "structures": {"about": "Positions in Å of the reacting groups and the atoms that hold them, with the vacuum along +z. The slab is periodic in its plane, so two bonded atoms may be printed a cell apart. The minima and saddles are r²SCAN+rVV10's.", "the path's start": "In6 4.07 3.55 17.30; In10 4.08 7.08 17.15; N16 5.12 1.79 16.57; N17 2.04 3.54 16.58; N20 5.13 5.30 16.56; H120 0.92 5.33 19.08; H125 4.10 3.57 19.12; Ga127 4.08 4.60 20.73; C128 5.80 4.10 21.54; H129 6.65 4.24 20.87; H130 5.96 4.71 22.43; H131 5.76 3.05 21.85; C132 2.37 4.06 21.51; H133 2.38 2.99 21.71; H134 2.24 4.58 22.46; H135 1.52 4.29 20.88; C136 4.07 6.37 19.65; H137 4.02 7.29 20.22; H138 5.04 6.25 19.15; H139 3.14 6.19 19.10", "the saddle": "In6 4.07 3.55 17.48; In10 4.09 7.07 16.98; N16 5.11 1.81 16.59; N17 2.05 3.54 16.60; N20 5.13 5.28 16.56; H120 0.89 5.38 19.10; H125 4.92 3.53 19.49; Ga127 3.73 4.47 20.19; C128 5.53 3.65 21.02; H129 6.51 3.75 20.56; H130 5.49 4.32 21.89; H131 5.36 2.62 21.34; C132 2.32 3.57 21.18; H133 2.50 2.49 21.22; H134 2.33 3.95 22.20; H135 1.33 3.74 20.76; C136 4.01 6.40 19.83; H137 4.08 6.97 20.76; H138 4.97 6.55 19.32; H139 3.15 6.82 19.30", "the path's end": "In6 4.03 3.57 17.50; In10 4.10 7.05 17.00; N16 5.10 1.84 16.62; N17 2.03 3.49 16.51; N20 5.14 5.27 16.54; H120 1.45 5.20 19.05; H125 5.98 3.48 20.94; Ga127 3.17 4.79 19.72; C128 6.28 4.15 21.75; H129 7.36 4.23 21.76; H130 5.86 5.14 21.57; H131 5.92 3.76 22.70; C132 2.59 3.94 21.39; H133 3.45 3.49 21.88; H134 2.15 4.69 22.05; H135 1.85 3.17 21.19; C136 3.91 6.67 19.76; H137 3.97 7.01 20.80; H138 4.95 6.75 19.40; H139 3.26 7.42 19.29"}, "notes_on_the_results": {"doubts": ["In the path's start, from which the barrier counts, the gas is bonded to In10 and not to the reacting site. It binds there by 1.06 eV in r²SCAN+rVV10, so much of that value may be its release, and not the reaction's own barrier."]}, "run_times": ["relaxations with the learned potential PET-MAD and D3(BJ) (126 atoms): 32 s on 8 vCPUs (Intel Xeon).", "search for the step's paths with the learned potential PET-MAD and D3(BJ) (139 atoms): 1,362 s on 16 vCPUs (Intel Xeon).", "r²SCAN+rVV10 relaxation in our DFT code, with the learned potential PET-MAD choosing the steps, 3 runs (126 to 139 atoms): 105 to 209 s each on 16 vCPUs (AMD EPYC).", "r²SCAN+rVV10 single point in our DFT code, with a search for lower electronic states, 6 runs (126 to 139 atoms): 247 to 1,106 s each on 16 vCPUs (AMD EPYC, Intel Xeon, Intel Xeon 6975P-C).", "r²SCAN+rVV10 relaxation of a molecule in our DFT code, with the learned potential PET-MAD choosing the steps, 2 runs (5 to 13 atoms): 24 to 36 s each on 8 vCPUs (AMD EPYC, Intel Xeon).", "r²SCAN+rVV10 single point of a molecule in our DFT code, with a search for lower electronic states, 4 runs (5 to 13 atoms): 22 to 54 s each on 8 vCPUs (AMD EPYC, Intel Xeon).", "r²SCAN+rVV10 search for saddles and their ends in our DFT code, with the learned potential PET-MAD choosing the steps (139 atoms): 1,468 s on 16 vCPUs (AMD EPYC).", "rev-vdW-DF2 single point of a molecule in our DFT code, with a search for lower electronic states, 2 runs (5 to 13 atoms): 36 to 38 s each on 8 vCPUs (AMD EPYC, Intel Xeon).", "RPBE single point of a molecule in our DFT code, with a search for lower electronic states, 2 runs (5 to 13 atoms): 21 s each on 8 vCPUs (AMD EPYC, Intel Xeon).", "HSE06-D3(BJ) single point of a molecule in our DFT code, with a search for lower electronic states, 2 runs (5 to 13 atoms): 44 to 51 s each on 8 vCPUs (AMD EPYC, Intel Xeon).", "rev-vdW-DF2 single point in our DFT code, with a search for lower electronic states (126 atoms): 189 s on 16 vCPUs (AMD EPYC).", "RPBE single point in our DFT code, with a search for lower electronic states (126 atoms): 146 s on 16 vCPUs (AMD EPYC).", "HSE06-D3(BJ) single point in our DFT code, with a search for lower electronic states (126 atoms): 2,280 s on 16 vCPUs (Intel Xeon).", "r²SCAN+rVV10 single point in our DFT code, with a search for lower electronic states (126 atoms): 288 s on 32 vCPUs (AMD EPYC).", "rev-vdW-DF2 single points on 4 structures in our DFT code, with a search for lower electronic states (139 atoms): 905 s on 16 vCPUs (AMD EPYC).", "RPBE single points on 4 structures in our DFT code, with a search for lower electronic states (139 atoms): 1,020 s on 16 vCPUs (AMD EPYC).", "HSE06-D3(BJ) single points on 4 structures in our DFT code, with a search for lower electronic states (139 atoms): 135 s on one H100.", "r²SCAN+rVV10 single points on 4 structures in our DFT code, with a search for lower electronic states (139 atoms): 2,683 s on 32 vCPUs (Intel Xeon).", "r²SCAN+rVV10 force constants by finite differences in our DFT code, 5 runs (126 to 139 atoms): 2,659 to 3,889 s each on 16 vCPUs (AMD EPYC, Intel Xeon, Intel Xeon 6975P-C).", "r²SCAN+rVV10 force constants by finite differences in our DFT code, 2 runs (5 to 13 atoms): 66 to 447 s each on 8 vCPUs (AMD EPYC)."]}